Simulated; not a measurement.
{"formula": "NH4Zn4(NH3)(PO4)3", "space_group": "P-1", "property": "refractive index and optical absorption", "method": {"name": "r²SCAN by independent particles, moved to HSE06's gap, without excitons, local fields, phonons or spin–orbit coupling", "program": "dft", "known_error": "In our tests on 54 crystals with direct gaps over 1.2 eV, it missed the refractive index measured below the gap by 3% on average, while Abbe numbers were about a quarter too high, and absorption near the edge was often only half the measured."}, "notes": ["The remaining notes are on the crystal's structure and ground state.", "The gap in r²SCAN is typically 20 to 30% too narrow, by our tests."], "structure": {"cell": {"a": 5.18, "b": 7.979, "c": 15.908, "alpha": 94.11, "beta": 92.96, "gamma": 108.45}, "sites": [["Zn", "2i", 0.091, 0.4248, 0.1147], ["Zn", "2i", 0.1771, 1.0048, 0.892], ["Zn", "2i", 0.2145, 0.8348, 0.5401], ["Zn", "2i", 0.3852, 0.3643, 0.3702], ["P", "2i", 0.1788, 0.7581, 0.7267], ["P", "2i", 0.2141, 0.7974, 0.0516], ["P", "2i", 0.3696, 0.2421, 0.5621], ["O", "2i", 0.0164, 0.736, 0.6381], ["O", "2i", 0.0128, 0.6298, 0.081], ["O", "2i", 0.0333, 0.5966, 0.7727], ["O", "2i", 0.0637, 0.2096, 0.549], ["O", "2i", 0.15, 0.7939, 0.9539], ["O", "2i", 0.1769, 0.9632, 0.0967], ["O", "2i", 0.1804, 0.9338, 0.7732], ["O", "2i", 0.431, 0.0726, 0.585], ["O", "2i", 0.4725, 0.7654, 0.7123], ["O", "2i", 0.4884, 0.7087, 0.5221], ["O", "2i", 0.5014, 0.3859, 0.6337], ["O", "2i", 0.5087, 0.797, 0.0672], ["N", "2i", 0.171, 0.8496, 0.2783], ["N", "2i", 0.4551, 0.4005, 0.1104], ["H", "2i", 0.023, 0.9089, 0.2841], ["H", "2i", 0.0862, 0.7145, 0.2698], ["H", "2i", 0.2713, 0.8971, 0.2269], ["H", "2i", 0.3087, 0.8835, 0.3315], ["H", "2i", 0.3963, 0.4856, 0.9003], ["H", "2i", 0.4542, 0.3058, 0.0638], ["H", "2i", 0.4887, 0.6394, 0.834]], "relaxed_in": "r²SCAN", "starting_structure": "a calculated one from the Materials Project"}, "values": {"refractive_index_at_long_wavelengths": 1.58, "electronic_permittivity": 2.48, "refractive_index_at_589_nm": 1.59, "refractive_index_at_589_nm_by_polarisation": {"at 52° from c": 1.58, "at 45° from b": 1.59, "at 30° from a": 1.59}, "birefringence_at_long_wavelengths": 0.01, "birefringence_at_589_nm": 0.011, "abbe_number": 70, "onset_of_direct_absorption_at_1_per_μm_eV": 6.61, "onset_above_band_gap_eV": 0.82, "onset_of_direct_absorption_at_10_per_μm_eV": 7.36, "direct_absorption_at_589_nm_per_μm": 0, "efficiency_of_an_ideal_solar_cell_0.5_μm_thick_by_direct_absorption_percent": 0.0}, "ground_state": {"method": "r²SCAN", "program": "dft", "energy_above_hull_meV_per_atom": 0, "magnetic_order": "none"}, "notes_on_the_results": {"notes": ["Every transition is moved up by 1.34 eV, which makes the least direct gap 5.87 eV, as in HSE06. The band gap in HSE06 is 5.79 eV, and without phonons nothing is absorbed between the two.", "The transition across r²SCAN's least direct gap, at Γ, is forbidden or nearly so: its Kane energy 2|p|²/m is under 0.01 eV. The first transition at that point whose mean Kane energy is 1 eV or more lies 0.75 eV higher.", "Direct absorption that is under 1 per μm, but can still matter in a thick piece, begins at the least direct gap of 5.87 eV.", "Some polarisation reaches 1 per μm at 6.53 eV, and at 6.70 eV all of them do, a spread of 0.17 eV. The first polarisation lies at 34° from b and the last nearly perpendicular to the ab plane, 82° apart.", "The onsets share the error of HSE06's gap. In our tests on crystals other than halides to which it gave 4 to 6 eV, HSE06 missed 14 measured band gaps by 0.4 eV on average, nearly always too narrow, and 28 edges of absorption by as much, either way."]}, "run_times": {"this_property": ["HSE06 single point with band energies (56 atoms, 12 k-points, bands at 6 k-points): 60 s on 32 vCPUs (AMD EPYC).", "r²SCAN single point with independent-particle optics (56 atoms, 30 k-points, 296 bands, k·p interpolation between the k-points): 70 s on 16 vCPUs (AMD EPYC).", "r²SCAN single point with independent-particle optics (56 atoms, 30 k-points, 1 k-point for the optics, 95 empty bands): 36 s on 16 vCPUs (AMD EPYC).", "Together these used 60 vCPU-minutes."]}}